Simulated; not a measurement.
{"formula": "Sr2CuO2I2", "space_group": "I4/mmm", "property": "relaxed structure and formation energy", "method": {"name": "r²SCAN+rVV10", "program": "dft", "known_error": "On layered crystals in our tests, it missed measured formation enthalpies by 0.08 eV per atom and volumes by 1.9% on average. Its competing phases and elements may have used any of our builds. Put on one zero, their energies agreed within 0.13 meV per atom in nine of ten, but about one magnetic run in fifty ended in another state."}, "notes": ["A learned potential took the relaxation's first steps, and DFT finished it. No distortion of lower symmetry was looked for, except any that an order of spins or orbitals brings, so the crystal may be unstable against one.", "The values with spin–orbit coupling rest on a further run, with no atom moved and the spins started along c. All the others leave it out.", "The hull is built from a list of measured and predicted phases of these elements, in the same method. Most of those were relaxed by a learned potential and then loosely by DFT, which in a few left the potential's cell as it was.", "In our tests the cohesive energies of 22 transition metals missed by 0.4 eV per atom on average, and a compound carries its elements' errors in proportion.", "Our list of phases has no other structure of this formula, so none was compared.", "Its gap is called direct or indirect in the zone of the magnetic cell, which is twice as large as the crystal's primitive cell and folds its bands.", "Without a U, the gap in r²SCAN+rVV10 of a compound with moments on an open d shell can be several times too narrow.", "r²SCAN+rVV10 can choose the wrong magnetic order, or give one to a crystal that really has none."], "structure": {"cell": {"a": 4.02, "c": 19.825}, "sites": [["Sr", "4e", 0, 0, 0.417], ["Cu", "2a", 0, 0, 0], ["O", "4c", 0, 0.5, 0], ["I", "4e", 0, 0, 0.1703]], "relaxed_in": "r²SCAN+rVV10", "before_relaxation": {"source": "a calculated one from the Materials Project", "space_group": "I4/mmm", "cell": {"a": 4.059, "c": 20.684}, "sites": [["Sr", "4e", 0, 0, 0.4187], ["Cu", "2a", 0, 0, 0], ["O", "4c", 0, 0.5, 0], ["I", "4e", 0, 0, 0.1665]]}}, "values": {"formation_energy_eV_per_atom": -2.007, "energy_above_hull_meV_per_atom": 0, "cohesive_energy_eV_per_atom": 4.38, "band_gap_eV": 0.54, "gap_is_direct": false, "least_direct_gap_eV": 0.91, "density_g_per_cm3": 5.44, "volume_Å3_per_atom": 22.88, "magnetic_order": "antiferromagnetic", "kind_of_order_is_decided_in_this_method": true, "net_moment_μB_per_formula_unit": 0.0, "formation_energy_with_spin_orbit_eV_per_atom": -1.999, "band_gap_with_spin_orbit_eV": 0.51, "dimensions_of_bonding": 2, "is_polar": false, "nearest_neighbours_Å": {"Cu–O": 2.01, "Sr–O": 2.6, "Sr–I": 3.33}, "neighbours": {"Sr": "4 O at 2.60 Å, 4 Cu at 3.28 Å, 1 Sr at 3.29 Å and 4 I at 3.33 Å [SrO₄I₄ square antiprism]", "Cu": "4 O at 2.01 Å, 8 Sr at 3.28 Å and 2 I at 3.38 Å [CuO₄I₂ octahedron, uneven bonds]", "O": "2 Cu at 2.01 Å (180° apart) and 4 Sr at 2.60 Å", "I": "4 Sr at 3.33 Å and 1 Cu at 3.38 Å"}, "lowest_mixture_of_other_formulas": [{"formula": "Sr4OI6", "space_group": "P6_3mc", "share_of_atoms": 0.524, "formation_energy_eV_per_atom": -2.19, "structure_is_from": "the Materials Project"}, {"formula": "SrCuO2", "space_group": "Cmcm", "share_of_atoms": 0.381, "formation_energy_eV_per_atom": -1.986, "structure_is_from": "the Materials Project"}, {"formula": "CuO", "space_group": "C2/c", "share_of_atoms": 0.095, "formation_energy_eV_per_atom": -0.803, "structure_is_from": "the Materials Project"}], "energy_above_that_mixture_meV_per_atom": -27}, "notes_on_the_results": {"notes": ["Through its 4 O and 4 I, Sr shares faces with 5 Sr and 4 Cu, and corners with 8 Sr. Through its 4 O and 2 I, Cu shares faces with 8 Sr, and corners with 4 Cu (Cu–O–Cu 180°).", "The strongest bonds, judged by their lengths, form layers, and the shortest contact between those is I–I at 4.25 Å.", "The formation energy is relative to fcc Sr (ferromagnetic in r²SCAN+rVV10, unlike the real metal; the moments lower that metal by about 8 meV per Sr atom), fcc Cu, O₂ molecules and solid I₂."]}, "run_times": {"relaxation_and_ground_state": ["r²SCAN+rVV10 single point, 8 runs: from 7 s (7 atoms, 64 k-points, spin-polarised) to 19 s (14 atoms, 100 k-points, spin-polarised, light settings) on 4 vCPUs (AMD EPYC), summing to 84 s.", "r²SCAN+rVV10 single point, 2 runs (14 atoms, 100 k-points, spin-polarised, light settings): 8 to 12 s each on 16 vCPUs (AMD EPYC).", "r²SCAN+rVV10 relaxation, 9 runs (spin-polarised): from 9 s (7 atoms, 243 k-points, 7 steps) to 21 s (7 atoms, 576 k-points, 5 steps) on 16 vCPUs, summing to 2.2 min.", "r²SCAN+rVV10 single point with band energies, 6 runs (14 atoms, spin-polarised): from 15 s (36 k-points, bands at 12 k-points) to 60 s (128 k-points, bands at 83 k-points) on 16 vCPUs, summing to 4.3 min.", "r²SCAN+rVV10+SOC single point with band energies (14 atoms, 36 k-points, bands at 12 k-points): 77 s on 16 vCPUs (AMD EPYC).", "Together these used 2.3 vCPU-hours."]}}